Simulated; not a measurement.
{"formula": "Ga2AsP", "space_group": "I-42d", "property": "infrared spectrum", "method": {"name": "r²SCAN, from the harmonic vibrations at Γ and the Born charges", "program": "dft", "known_error": "In our tests of r²SCAN on 200 measured infrared and Raman lines of 41 crystals, half of the frequencies were within 1.6% and nine in ten within 7%, soft ones worst, but no intensity was compared with a measurement."}, "notes": ["By symmetry, the optical modes are A1 + 3B1, seen in Raman spectra alone; 3B2 + 6E, seen in both Raman and infrared spectra; and 2A2, seen in neither.", "The lines are at their harmonic, transverse frequencies. Stability away from Γ wasn't calculated. Only some are described one by one, mostly the strongest. Intensities are areas, averaged over directions and for a mole of the formula as it's written. A relative one has the largest as 100. Brackets give the direction of the field that is absorbed. Only the main shares of the kinetic energy are given. A line with no motion named may still stretch bonds.", "The remaining notes are on the crystal's structure and ground state.", "The gap in r²SCAN is typically 20 to 30% too narrow, by our tests."], "caution": "Some of these results are doubtful; see the notes after them.", "structure": {"cell": {"a": 5.558, "c": 11.105}, "sites": [["Ga", "8d", 0.2621, 0.25, 0.125], ["As", "4a", 0, 0, 0], ["P", "4b", 0, 0, 0.5]], "relaxed_in": "r²SCAN", "starting_structure": "a calculated one from the Alexandria database"}, "values": {"infrared_active_lines": 9, "strongest_line_cm-1": 339, "its_intensity_km_per_mol": 299, "total_intensity_km_per_mol": 1056, "highest_polar_longitudinal_frequency_cm-1": 383, "lines": [{"frequency_cm-1": 92, "symmetry": "E (⊥ c)", "relative_intensity": 0, "raman_active": true, "kinetic_energy": "Ga 64%, As 31%"}, {"frequency_cm-1": 231, "symmetry": "E (⊥ c)", "relative_intensity": 11, "raman_active": true, "kinetic_energy": "As 70%, Ga 21%", "motion": "stretches Ga–As"}, {"frequency_cm-1": 260, "symmetry": "B2 (∥ c)", "relative_intensity": 31, "raman_active": true, "kinetic_energy": "As 52%, Ga 48%", "motion": "stretches Ga–As"}, {"frequency_cm-1": 263, "symmetry": "E (⊥ c)", "relative_intensity": 43, "raman_active": true, "kinetic_energy": "As 59%, Ga 40%", "motion": "stretches Ga–As"}, {"frequency_cm-1": 339, "symmetry": "E (⊥ c)", "relative_intensity": 100, "raman_active": true, "kinetic_energy": "P 81%, Ga 18%", "motion": "stretches Ga–P"}, {"frequency_cm-1": 357, "symmetry": "B2 (∥ c)", "relative_intensity": 88, "raman_active": true, "kinetic_energy": "P 75%, Ga 25%", "motion": "stretches Ga–P"}, {"frequency_cm-1": 369, "symmetry": "E (⊥ c)", "relative_intensity": 81, "raman_active": true, "kinetic_energy": "P 80%, Ga 19%", "motion": "stretches Ga–P"}], "all_absorbing_lines_cm-1": [92, 118, 132, 231, 260, 263, 339, 357, 369], "their_relative_intensities": [0, 0, 0, 11, 31, 43, 100, 88, 81]}, "ground_state": {"method": "r²SCAN", "program": "dft", "energy_above_hull_meV_per_atom": 3, "magnetic_order": "none"}, "notes_on_the_results": {"notes": ["The second strongest line, at 357 cm⁻¹, is 88% as strong as the strongest, so a small error could make them change places.", "The Born charges, as means over directions and each element's atoms, are 2.15 for Ga, −1.94 for As and −2.35 for P.", "The remaining notes are on the crystal's structure and ground state.", "An estimate puts this formula's other structure higher. It rests on a stored DFT result in the DFT code's r²SCAN+rVV10, shifted by a fit to the scale of the DFT code's r²SCAN. Only the shift depends on a structure that a learned potential relaxed."]}, "run_times": {"this_property": ["r²SCAN DFPT Γ-point phonons, permittivity and Born charges with their ground state (8 atoms, 5×5×5 k-mesh, 10×10×10 k-mesh for the field's response in a reduced basis): 4.3 min on 16 vCPUs (Intel Xeon)."]}}